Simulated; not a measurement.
{"formula": "BiWSbO6", "space_group": "C2", "property": "spontaneous polarisation and its reversal", "method": {"name": "r²SCAN, by the Berry phase along a path from a relaxed non-polar structure, at 0 K", "program": "The DFT code, with our own scripts for that structure, the path, the branch and the barrier", "known_error": "In our tests on 22 ferroelectric phases, the polarisation at 0 K was typically 28% from the one measured at finite temperature and usually too high, by half or more in all five with barriers under 5 meV per atom. At worst it was 6.6 times the measured one in SrBi₂Ta₂O₉ and 3.5 times in Sn₂P₂S₆, or 1.9 and 2.3 times other published values, which we took up only after seeing those misses. No measurement tests the barrier or the field."}, "notes": ["The polarisation is the change from the reference, a non-polar structure halfway to the reversed crystal, on the one branch that the Berry phase follows over 7 points of a path from there to the crystal, which are interpolated and not relaxed. It is the charge that this route carries, and one that moves other atoms, or turns whole molecules, can give another size or the opposite sign.", "The reference was relaxed with its symmetry held, and is given with its own axes, origin and order of sites.", "The ideal field comes from the path's steepest slope of the energy against the polarisation, with the whole crystal turning over at once. Real crystals switch at far lower fields, by moving the walls between domains, if they don't break down first.", "Of six far references that were found, DFT was given only the two that a learned potential, PET-OMat, chose after relaxing each itself. No value here is the potential's.", "References were sought only in the crystal's primitive cell. An antipolar order that needs a larger cell wasn't tried, and could lie far lower, even below the crystal.", "Where a cation has a lone pair, as Pb, Bi and Sn can, r²SCAN can greatly overstate the polar distortion, as it did in PbTiO₃ and Sn₂P₂S₆.", "Spin–orbit coupling, which the path leaves out, may narrow the gap along it, and if it closes the gap the polarisation doesn't hold.", "The remaining notes are on the crystal's structure and ground state.", "With spin–orbit coupling a gap in r²SCAN is usually too narrow, so it needn't be nearer the real one than the gap without."], "caution": "Some of these results are doubtful; see the notes after them.", "structure": {"cell": {"a": 16.363, "b": 5.648, "c": 5.505, "beta": 90.09}, "sites": [["Bi", "4c", 0.1756, 0, 0.0138], ["W", "2a", 0, 0.5661, 0], ["W", "2b", 0, 0.07, 0.5], ["Sb", "4c", 0.1727, 0.4658, 0.4877], ["O", "4c", 0.0089, 0.3619, 0.7523], ["O", "4c", 0.0082, 0.8689, 0.7466], ["O", "4c", 0.1128, 0.1397, 0.4663], ["O", "4c", 0.1099, 0.6403, 0.0331], ["O", "4c", 0.2447, 0.3163, 0.239], ["O", "4c", 0.2563, 0.8139, 0.2592]], "relaxed_in": "r²SCAN", "starting_structure": "a calculated one from the Materials Project"}, "values": {"spontaneous_polarisation_μC_per_cm2": 111, "switching_barrier_upper_bound_meV_per_atom": 41.9, "polar_well_depth_upper_bound_meV_per_atom": 31.0, "ideal_switching_field_upper_bound_MV_per_cm": 15.0, "its_components_along_the_axes_μC_per_cm2": {"b": -111}, "quanta_between_branches_μC_per_cm2": {"b": 35.6}, "shifts_along_the_polarisation_Å": {"Bi": 0.6, "W1": 0.23, "W2": 0.21, "Sb": 0.8, "O1": -0.03, "O2": -0.07, "O3": -0.19, "O4": -0.19, "O5": 0.27, "O6": 0.2}, "reference_band_gap_eV": 0.74, "reference_energy_above_the_crystal_meV_per_atom": 31.0, "reference_structure": {"space_group": "C2/m", "cell": {"a": 17.255, "b": 5.398, "c": 5.293, "beta": 90.17}, "sites": [["Bi", "4i", 0.1729, 0, 0.5157], ["W", "2a", 0, 0, 0], ["W", "2d", 0, 0.5, 0.5], ["Sb", "4i", 0.3278, 0, 0.0679], ["O", "4i", 0.1044, 0, 0.9041], ["O", "4i", 0.3937, 0, 0.4002], ["O", "8j", 0.0214, 0.2506, 0.2528], ["O", "8j", 0.24, 0.2574, 0.7466]]}}, "ground_state": {"method": "r²SCAN", "program": "dft", "energy_above_hull_meV_per_atom": 13, "magnetic_order": "none"}, "notes_on_the_results": {"notes": ["The shifts of the crystal's sites run from the reference to the crystal, and are measured from the mean of the O atoms. The largest shift in any direction is 0.85 Å, of Sb.", "The path has a hump, 50% of the way from the crystal to the reference. It may be far smaller or absent on a better path, and another route could be easier. Without the hump, the barrier would be the reference's own height.", "The path has a gap at every point that was calculated.", "Another reference, in space group Cmmm, lies 73.1 meV per atom above the crystal. Its unrelaxed path's barrier is 73.1 meV per atom. It gives the same polarisation.", "The search went on to far references, which take a large shear, or a shift of over 1.2 Å for some atom or 0.56 Å as a root mean square. Their paths' values are printed only for comparison, since a real crystal may well not switch by so long a route.", "A far one, in space group I-42m, lies 223 meV per atom above the crystal. Its unrelaxed path's barrier is 337 meV per atom, and it carries 111 μC/cm².", "A far one, in space group I2_12_12_1, lies 339 meV per atom above the crystal. It gives no polarisation, since it has no gap, or one under 0.15 eV, in r²SCAN (whose gaps are usually too narrow).", "The remaining notes are on the crystal's structure and ground state.", "Without spin–orbit coupling, a wide gap in r²SCAN of an oxide of Bi is typically within about 10% of the measured edge of absorption."]}, "run_times": {"this_property": ["r²SCAN relaxation, 7 runs (18 atoms): from 13 s (200 k-points, 2 steps) to 19 s (36 k-points, 12 steps) on 16 vCPUs (AMD EPYC), summing to 1.7 min.", "r²SCAN relaxation, 3 runs (18 atoms, 36 k-points): from 33 s (9 steps) to 56 s (12 steps) on 4 vCPUs (AMD EPYC), summing to 2.2 min.", "r²SCAN single point, 2 runs (18 atoms): 9 s (192 k-points) and 15 s (336 k-points) on 16 vCPUs (AMD EPYC).", "r²SCAN single point (18 atoms, 147 k-points): 33 s on 4 vCPUs (AMD EPYC).", "r²SCAN single point with band energies, 9 runs (18 atoms): from 6 s (100 k-points, bands at 15 k-points) to 61 s (200 k-points, bands at 516 k-points) on 16 vCPUs (AMD EPYC), summing to 3.1 min.", "r²SCAN single point with band energies (18 atoms, 120 k-points, bands at 19 k-points): 18 s on 4 vCPUs (AMD EPYC).", "r²SCAN single point with Berry-phase polarisation, 22 runs (18 atoms, 6×6×6 k-mesh): 11 to 22 s each on 16 vCPUs (AMD EPYC), summing to 6.4 min.", "r²SCAN single point with Berry-phase polarisation (18 atoms, 6×6×6 k-mesh): 25 s on 4 vCPUs (AMD EPYC).", "The learned potential PET-OMat, screening of polarisation-switching paths (18 atoms, 6 paths): 44 s on 4 vCPUs (AMD EPYC).", "Together these used 3.4 vCPU-hours."]}}